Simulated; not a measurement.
{"formula": "KH2ICl8", "space_group": "P-1", "property": "effective masses", "method": {"name": "r²SCAN+rVV10 without spin–orbit coupling or phonons, as the bare bands' conductivity masses, averaged over each edge's carriers at 300 K", "program": "The DFT code and BoltzTraP2 26.3.1", "known_error": "In our tests against HSE06 with spin–orbit coupling, r²SCAN's mean masses were 8% off for the electrons of 12 semiconductors and 13% off for the holes of nine, which were mostly too light."}, "notes": ["A carrier's mass is the harmonic mean over directions.", "The distance to the next band is the least at one k-point, among the states within 0.1 eV of the edge.", "Spin–orbit coupling on its heavy atoms can change the masses markedly.", "Values are capped at 50 mₑ. A heavier mass is only rough, and the interpolation's noise can make it far too light.", "Coordinates of k are in the reciprocal axes of the conventional cell.", "The remaining notes are on the crystal's structure and ground state.", "The gap of a halide in r²SCAN+rVV10 is typically 25 to 35% too narrow, by our tests.", "With spin–orbit coupling a gap in r²SCAN+rVV10 is usually too narrow, so it needn't be nearer the real one than the gap without."], "caution": "Some of these results are doubtful; see the notes after them.", "values": {"electron_mass_mₑ": 0.8, "electron_masses_by_direction_mₑ": {"along c": 0.27, "at 27° from the normal to the ac plane": 36, "at 21° from [1−10]": "over 50"}, "electron_mass_within_layers_mₑ": 1.0, "electron_density_of_states_mass_mₑ": 4.3, "effective_density_of_conduction_states_at_300_K_per_cm3": 2.2e+20, "conduction_bottom_at": "zone-boundary point k = (0, 0.5, 0.5)", "distance_to_the_next_conduction_band_eV": 0.23, "hole_mass_mₑ": 1.7, "hole_masses_by_direction_mₑ": {"at 2° from c": 0.71, "at 11° from [1−10]": 3.5, "at 23° from [110]": 9.1}, "hole_mass_within_layers_mₑ": 2.1, "hole_density_of_states_mass_mₑ": 3.0, "effective_density_of_valence_states_at_300_K_per_cm3": 1.3e+20, "valence_top_at": "near k = (0.42, −0.11, 0.51)", "distance_to_the_next_valence_band_eV": 0.37}, "structure": {"cell": {"a": 6.324, "b": 6.493, "c": 8.227, "alpha": 71.57, "beta": 78.07, "gamma": 81.13}, "sites": [["K", "1a", 0, 0, 0], ["H", "2i", 0.4581, 0.2686, 0.2068], ["I", "1g", 0, 0.5, 0.5], ["Cl", "2i", 0.0527, 0.5185, 0.7889], ["Cl", "2i", 0.1711, 0.8465, 0.3526], ["Cl", "2i", 0.361, 0.2833, 0.4768], ["Cl", "2i", 0.5095, 0.2169, 0.0618]], "relaxed_in": "r²SCAN+rVV10", "starting_structure": "a calculated one from the Alexandria database"}, "ground_state": {"method": "r²SCAN+rVV10", "program": "dft", "energy_above_hull_meV_per_atom": 26, "magnetic_order": "none"}, "notes_on_the_results": {"notes": ["Electrons, whose edge lies at the zone-boundary point k = (0, 0.5, 0.5): 0.27 mₑ along c, 36.1 at 27° from the normal to the ac plane and 100 at 21° from [1−10], with a harmonic mean of 0.80. Within the layers the mass runs from 0.51 mₑ at 12° from [01−1] to 60 at 17° from a, with a harmonic mean of 1.02. Their density-of-states mass, with all bands and valleys, is 4.26 mₑ. At the edge's own wavevector, the next band lies 0.33 eV higher. Among the states within 0.1 eV of the edge, that vertical distance falls to about 0.23 eV.", "HSE06 puts the valence top at zone-boundary point k = (0.5, 0, 0.5), so the holes' masses may differ from these."]}, "run_times": {"this_property": ["r²SCAN+rVV10 single point with band energies, 5 runs (12 atoms, 36 k-points): from 12 s (bands at 279 k-points) to 25 s (bands at 320 k-points) on 16 vCPUs (Intel Xeon), summing to 85 s.", "r²SCAN+rVV10 single point with band energies (12 atoms, 36 k-points, bands at 1 k-point): 14 s on 4 vCPUs (Intel Xeon).", "BoltzTraP2, band interpolation and Boltzmann transport (12 atoms, 4 bands, 606 irreducible k-points): 6 s on 4 vCPUs (AMD EPYC).", "Together these used 24 vCPU-minutes."]}}